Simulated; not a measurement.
{"formula": "Bi2MgInO6", "space_group": "R3", "property": "Bader charges", "method": {"name": "r²SCAN, with Bader's analysis of the density", "program": "our DFT code", "known_error": "In our tests on over 100 crystals, our DFT code's and VASP's mean charges of an element differed by 0.01 e in the median, and by about 0.3 e at most, in perchlorates, where our DFT code's match a calculation with all the electrons."}, "notes": ["Sites are numbered by element in the order of the structure's list, and are given only where an element's atoms differ by 0.05 e or more.", "A Bader charge is not an oxidation state: in a salt it's usually smaller, and in an alloy it also counts how the atoms share the space.", "Our own script averages the atoms' charges, and gives any maximum of the density on a bond between two like atoms of a non-metal or metalloid to those atoms.", "The values leave out spin–orbit coupling.", "The remaining notes are on the crystal's structure and ground state.", "The gap of an oxide of Zn, Cd, In or tetravalent Sn in r²SCAN is often half the real one.", "r²SCAN can choose the wrong magnetic order, or give one to a crystal that really has none."], "caution": "The crystal's structure or ground state is in some doubt; see the notes after the results.", "values": {"mean_charges_e": {"Bi": 2.03, "Mg": 1.76, "In": 1.93, "O": -1.29}, "charges_of_unlike_sites_e": {"Bi1": 2.12, "Bi2": 1.95, "O1": -1.26, "O2": -1.32}, "mean_basin_volumes_Å3": {"Bi": 17.4, "Mg": 4.8, "In": 11.9, "O": 13.9}}, "structure": {"cell": {"a": 5.666, "c": 14.565}, "sites": [["Bi", "3a", 0, 0, 0], ["Bi", "3a", 0, 0, 0.4911], ["Mg", "3a", 0, 0, 0.7106], ["In", "3a", 0, 0, 0.2133], ["O", "9b", 0.063, 0.6969, 0.2771], ["O", "9b", 0.0782, 0.3586, 0.7733]], "relaxed_in": "r²SCAN", "starting_structure": "a calculated one from the Alexandria database"}, "ground_state": {"method": "r²SCAN", "program": "our DFT code", "energy_above_hull_meV_per_atom": 85, "magnetic_order": "ferromagnetic", "kind_of_order_is_decided_in_this_method": false}, "notes_on_the_results": {"notes": ["The remaining notes are on the crystal's structure and ground state.", "The magnetic order is undecided, since the lowest states are too close to rank with confidence.", "The gap depends on the order: in r²SCAN and on the same k-points, another state, with opposed spins and no net moment, has a gap that is 0.08 eV wider.", "By the formula's charges, its Bi has a partly filled s shell, so in the real crystal those ions may split into two valences, and have no moments. In our tests the lowest forms of BaBiO₃, SrBiO₃ and BiO₂ had two Bi sites and no moments."]}, "run_times": {"this_property": ["Our DFT code, r²SCAN single point with Bader charges (10 atoms, 392 k-points, spin-polarised): 22 s on 16 vCPUs (AMD EPYC)."]}}